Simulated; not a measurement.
{"material": "amorphous SiO₂/largely crystalline HfO₂ with an oxide layer of 75% P and 25% Pr", "family": "dipole layers between amorphous silica and largely crystalline hafnia", "design": {"dopant": "P", "codopant": "Pr", "share": 25}, "added_cations_1e14_per_cm2": {"P": 5.44, "Pr": 1.81}, "method": "Learned potentials made this structure. NEP89 quenched the two films, and PET-MAD relaxed them, and then, with every mass set to 25 u, melted the middle of the stack at 5000 K, held it at 3200 K for 4.5 ps, cooled it to 1400 K in 9 ps and then to 100 K, and relaxed it. r²SCAN in our DFT code at 500 eV (PAW, Γ point, dipole correction) then relaxed it for up to 12 steps, towards 0.12 eV/Å. Atoms tagged 0 stayed where the potentials put them, and those tagged 2 moved as one body. The undoped stacks' and crystalline oxides' values were calculated beforehand in our DFT code, with the same PAW files. A threshold shift is the vacuum step of a blank, which is the same stack with a layer of HfO₂, less this stack's. The learned potential is poor for open 4f shells, so it melted La in place of Pr, and only the DFT relaxation tells the two apart. There Pr is trivalent, with its 4f electrons held in the core, so their levels are left out of the gap. In trials with P alone, no chain of bonds joined the silica to the hafnia in 3 of 16 cells. The shift of such a cell is that of two separate faces with the oxide between them, and not of a bonded gate stack.", "check_against_measurements": "This method missed its check: for six elements, differences between mean shifts were 0.32 V off, where 0.25 was allowed and predicting no change gives 0.44. That supports a large change's direction, and not its size. The other quantities are unchecked. No measured shift was compared for P. No measured shift was compared for Pr.", "limits": "There is no silicon channel, gate metal or fixed charge, and the layer was put at the interface by hand. The potentials have no explicit long-range electrostatics. PET-MAD's energies favour large dipoles more than r²SCAN's do, so it probably exaggerates differences between layers. The slab's free faces can set its gap. The melt's height is fixed by an assumed volume for each oxide, which the added thickness mostly repeats.", "note": "This is one small glass. Its step scatters from glass to glass by 0.6 to 1.2 V, depending on the layer, so only the mean of many is a prediction. A state's shares are as our DFT code divides it among the atoms, and another division would give other shares.", "caution": "Some of these results are doubtful; see the notes after them.", "zero_of_the_shifts": "The blank only adds HfO₂ to HfO₂, which should shift nothing, yet its vacuum step lies 0.26 ± 0.05 V from that of the stack with no layer, for an unknown cause. So the zero of these shifts is unsure by about that much, and those from the blank were mostly more negative than the measured ones.", "threshold_shift_of_all_cells_V": {"mean": -0.481, "standard_error": 0.098, "cells": 127, "mean_from_the_stack_with_no_layer": -0.208}, "r2SCAN": {"vacuum_step_hafnia_less_silica_eV": -1.56, "slab_gap_eV": 3.781, "highest_filled_state_shares": {"O": 0.96, "Si": 0.01, "Hf": 0.01, "P": 0.02, "Pr": 0.01}, "lowest_empty_state_shares": {"O": 0.4, "Si": 0.0, "Hf": 0.6, "P": 0.0, "Pr": 0.0}, "threshold_shift_V": -0.13, "largest_force_left_eV_per_angstrom": 0.071, "dopants": {"P": {"effective_coordination_number": 3.87, "oxygen_bond_angstrom": 1.538, "share_of_its_oxygens_on_Si": 0.22, "share_of_its_oxygens_on_Hf": 0.48}, "Pr": {"effective_coordination_number": 5.39, "oxygen_bond_angstrom": 2.395, "share_of_its_oxygens_on_Si": 0.1, "share_of_its_oxygens_on_Hf": 0.4}}, "Si_O_Si_bridges": 43, "oxygens_on_one_Si": 10, "O_O_bonds": 0}, "structure_from_the_learned_potentials": {"cell_angstrom": [10.5, 10.5, 30.0], "elements": "O O O O O O O O O Si O O Si Si O Si Si Si O O O O O O O Si O O O O O Si O O O O O O O O O O Si Si Si O Si O O O Si O O O Si Si O O Si Si Si O Si O Si Si O O Si O Si Si O Hf O O O O O O O Hf Hf O O O Hf Hf O Hf O O O Hf Hf O Hf O O O Hf O O O O O O Hf O O O O Hf O O Hf O Hf Hf O O O O Hf O Hf O O O O O Hf O Hf Hf O Hf Hf O Hf O Hf O O P O P O O O P O O O O O Pr O P P O O O O O Pr O O P O", "tags": "10010001001010111010110111011000110111100011001000000010111011111011000022212112122111212112221111111212121121222111112212211211122222122122212211111111111111111111111111", "positions_angstrom": [[1.449, 10.118, 10.093], [7.977, 2.748, 6.839], [0.426, 9.484, 7.421], [2.883, 8.496, 16.073], [2.584, 2.646, 5.711], [4.185, 0.449, 6.172], [9.515, 9.741, 5.234], [1.615, 5.67, 9.84], [2.039, 4.202, 7.737], [7.746, 1.691, 8.034], [10.461, 10.003, 12.326], [6.371, 1.012, 7.577], [2.414, 0.813, 9.493], [0.568, 9.525, 5.794], [6.135, 4.573, 12.558], [5.322, 5.097, 9.588], [1.675, 5.612, 11.449], [9.56, 9.828, 8.209], [6.412, 10.288, 10.346], [1.297, 8.131, 5.297], [8.789, 6.142, 9.973], [3.953, 0.416, 9.681], [8.597, 4.931, 5.597], [0.001, 7.812, 11.113], [7.551, 2.07, 9.602], [9.108, 0.078, 13.117], [0.085, 3.268, 6.209], [8.075, 6.556, 12.269], [5.951, 6.241, 10.554], [8.351, 9.051, 7.453], [9.152, 0.88, 8.039], [5.559, 10.349, 6.83], [3.962, 2.692, 12.54], [0.129, 5.593, 11.977], [2.138, 6.81, 7.473], [9.653, 7.748, 18.827], [9.468, 9.576, 9.775], [6.222, 2.017, 11.825], [9.762, 0.796, 14.387], [9.245, 4.48, 8.181], [2.243, 1.184, 7.863], [7.773, 6.522, 7.548], [9.466, 6.565, 11.37], [4.049, 7.754, 12.169], [9.147, 3.828, 6.673], [1.614, 5.299, 5.414], [5.332, 3.322, 11.878], [8.038, 7.598, 5.211], [1.598, 0.23, 5.461], [6.657, 4.666, 8.808], [1.607, 3.85, 6.219], [4.051, 5.562, 8.731], [10.165, 6.702, 6.577], [6.602, 9.758, 5.69], [7.193, 1.137, 10.894], [1.216, 6.734, 6.138], [7.953, 9.521, 13.543], [5.47, 7.181, 12.76], [5.027, 9.708, 9.704], [2.69, 1.112, 6.294], [6.5, 6.114, 12.102], [2.868, 6.66, 11.842], [0.153, 9.414, 10.859], [4.373, 8.636, 10.81], [8.404, 7.436, 17.831], [8.066, 5.465, 8.729], [4.799, 3.832, 10.439], [8.461, 0.893, 11.834], [8.619, 6.443, 6.175], [5.19, 9.317, 8.062], [2.451, 5.576, 8.485], [8.099, 9.102, 5.841], [5.53, 3.967, 22.971], [4.061, 7.467, 24.359], [2.765, 2.22, 24.734], [6.905, 5.758, 21.181], [5.207, 9.217, 24.784], [7.345, 7.029, 19.028], [6.916, 2.187, 21.119], [8.06, 3.968, 22.781], [0.462, 2.209, 17.092], [6.647, 5.717, 23.262], [1.396, 2.22, 23.259], [1.873, 2.236, 21.021], [9.312, 7.759, 15.092], [9.68, 0.323, 19.044], [1.398, 9.219, 23.256], [3.124, 7.382, 20.555], [10.459, 2.217, 24.785], [2.9, 0.37, 20.739], [7.716, 8.623, 17.039], [2.766, 9.222, 24.731], [2.764, 5.723, 24.732], [4.061, 0.467, 24.361], [8.308, 3.981, 20.748], [6.978, 3.976, 19.205], [2.462, 4.241, 20.456], [9.49, 9.164, 20.932], [9.429, 2.325, 20.475], [3.056, 3.713, 16.672], [7.146, 8.609, 15.105], [2.811, 7.469, 22.774], [1.618, 9.135, 21.054], [5.206, 5.716, 24.784], [4.083, 9.175, 20.938], [8.015, 5.72, 24.738], [7.019, 0.455, 19.13], [5.929, 2.182, 19.12], [0.28, 3.97, 22.972], [1.764, 0.411, 19.108], [0.282, 7.469, 22.971], [10.459, 9.219, 24.784], [9.312, 7.468, 24.364], [0.821, 9.344, 17.109], [4.631, 0.893, 19.974], [5.734, 5.748, 19.477], [9.419, 5.613, 20.702], [0.388, 9.284, 19.371], [4.06, 3.966, 24.362], [8.061, 0.469, 22.779], [3.254, 6.27, 14.881], [8.017, 2.22, 24.739], [8.062, 7.468, 22.78], [0.459, 1.966, 19.068], [1.659, 5.923, 21.119], [6.648, 2.219, 23.264], [4.82, 7.53, 19.293], [6.939, 9.177, 21.045], [4.163, 5.562, 20.753], [2.81, 0.469, 22.775], [5.533, 0.469, 22.972], [9.313, 0.467, 24.363], [0.282, 0.469, 22.968], [1.396, 5.72, 23.258], [5.531, 9.462, 19.526], [5.207, 2.218, 24.789], [6.649, 9.218, 23.261], [8.33, 0.43, 20.637], [5.535, 7.468, 22.971], [9.311, 3.968, 24.365], [8.016, 9.221, 24.737], [8.504, 7.342, 20.752], [2.808, 3.969, 22.777], [10.458, 5.719, 24.786], [1.75, 8.124, 17.116], [5.542, 1.743, 17.21], [5.032, 0.422, 16.509], [2.133, 4.135, 11.947], [0.893, 3.906, 19.185], [2.168, 8.08, 18.647], [8.832, 6.332, 15.318], [9.706, 5.168, 14.931], [2.798, 5.364, 18.532], [1.704, 1.913, 13.116], [7.342, 6.432, 14.932], [5.106, 5.048, 17.596], [1.274, 0.785, 15.372], [2.267, 2.077, 10.601], [2.47, 2.638, 12.078], [3.764, 7.644, 14.961], [3.687, 0.683, 15.855], [6.127, 10.414, 15.565], [4.041, 3.365, 19.067], [1.124, 6.839, 16.723], [4.875, 9.882, 17.669], [0.767, 4.587, 16.769], [3.498, 8.475, 13.58], [5.184, 7.927, 15.372], [3.757, 4.374, 17.818], [8.798, 6.112, 16.963]]}, "structure_after_r2SCAN": {"cell_angstrom": [10.5, 10.5, 30.0], "elements": "O O O O O O O O O Si O O Si Si O Si Si Si O O O O O O O Si O O O O O Si O O O O O O O O O O Si Si Si O Si O O O Si O O O Si Si O O Si Si Si O Si O Si Si O O Si O Si Si O Hf O O O O O O O Hf Hf O O O Hf Hf O Hf O O O Hf Hf O Hf O O O Hf O O O O O O Hf O O O O Hf O O Hf O Hf Hf O O O O Hf O Hf O O O O O Hf O Hf Hf O Hf Hf O Hf O Hf O O P O P O O O P O O O O O Pr O P P O O O O O Pr O O P O", "tags": "10010001001010111010110111011000110111100011001000000010111011111011000022212112122111212112221111111212121121222111112212211211122222122122212211111111111111111111111111", "positions_angstrom": [[1.45, 10.12, 10.118], [7.977, 2.748, 6.839], [0.426, 9.484, 7.421], [2.598, 8.959, 15.747], [2.584, 2.646, 5.711], [4.185, 0.449, 6.172], [9.515, 9.741, 5.234], [1.548, 5.725, 9.788], [2.039, 4.202, 7.737], [7.746, 1.691, 8.034], [10.394, 10.066, 12.312], [6.371, 1.012, 7.577], [2.397, 0.813, 9.479], [0.568, 9.525, 5.794], [5.951, 4.609, 12.633], [5.317, 5.075, 9.592], [1.64, 5.671, 11.387], [9.56, 9.828, 8.209], [6.404, 10.366, 10.314], [1.297, 8.131, 5.297], [8.796, 6.171, 9.955], [3.946, 0.461, 9.674], [8.597, 4.931, 5.597], [-0.041, 7.827, 11.195], [7.476, 2.169, 9.546], [9.011, 0.249, 12.942], [0.085, 3.268, 6.209], [8.014, 6.5, 12.242], [5.894, 6.202, 10.6], [8.351, 9.051, 7.453], [9.152, 0.88, 8.039], [5.559, 10.349, 6.83], [3.885, 2.614, 12.462], [0.111, 5.576, 11.954], [2.138, 6.81, 7.473], [9.399, 8.37, 18.437], [9.478, 9.534, 9.761], [6.241, 2.061, 11.862], [9.515, 1.009, 14.234], [9.245, 4.48, 8.181], [2.243, 1.184, 7.863], [7.773, 6.522, 7.548], [9.426, 6.561, 11.383], [3.992, 7.829, 12.044], [9.147, 3.828, 6.673], [1.614, 5.299, 5.414], [5.273, 3.313, 11.894], [8.038, 7.598, 5.211], [1.598, 0.23, 5.461], [6.657, 4.666, 8.808], [1.607, 3.85, 6.219], [4.051, 5.562, 8.731], [10.165, 6.702, 6.577], [6.602, 9.758, 5.69], [7.169, 1.232, 10.84], [1.216, 6.734, 6.138], [7.719, 9.785, 13.17], [5.4, 7.298, 12.714], [5.033, 9.765, 9.669], [2.69, 1.112, 6.294], [6.41, 6.126, 12.166], [2.827, 6.724, 11.761], [0.134, 9.421, 10.876], [4.365, 8.65, 10.688], [8.198, 7.984, 17.422], [8.066, 5.465, 8.729], [4.813, 3.785, 10.418], [8.563, 1.083, 11.599], [8.619, 6.443, 6.175], [5.19, 9.317, 8.062], [2.451, 5.576, 8.485], [8.099, 9.102, 5.841], [5.285, 4.598, 22.508], [3.816, 8.098, 23.896], [2.52, 2.852, 24.271], [6.631, 6.376, 20.71], [4.962, 9.848, 24.321], [7.072, 7.677, 18.589], [6.668, 2.798, 20.644], [7.815, 4.6, 22.318], [0.253, 2.813, 16.695], [6.402, 6.348, 22.799], [1.151, 2.851, 22.796], [1.651, 2.869, 20.54], [8.967, 8.018, 14.63], [9.46, 0.962, 18.632], [1.152, 9.85, 22.793], [2.898, 8.006, 20.133], [10.213, 2.848, 24.322], [2.692, 1.0, 20.273], [7.554, 9.139, 16.552], [2.521, 9.853, 24.268], [2.519, 6.354, 24.27], [3.815, 1.098, 23.898], [8.044, 4.614, 20.282], [6.734, 4.574, 18.734], [2.228, 4.869, 19.964], [9.25, 9.799, 20.524], [9.184, 2.969, 20.039], [2.92, 4.14, 16.206], [6.849, 8.918, 14.708], [2.565, 8.1, 22.311], [1.391, 9.791, 20.628], [4.96, 6.348, 24.321], [3.854, 9.803, 20.488], [7.77, 6.351, 24.275], [6.811, 1.029, 18.666], [5.723, 2.752, 18.581], [0.035, 4.601, 22.509], [1.534, 1.02, 18.659], [0.036, 8.1, 22.508], [10.214, 9.85, 24.321], [9.066, 8.1, 23.901], [0.564, 9.904, 16.742], [4.416, 1.489, 19.465], [5.484, 6.347, 18.983], [9.153, 6.244, 20.276], [0.138, 9.911, 18.981], [3.814, 4.597, 23.899], [7.816, 1.1, 22.316], [2.893, 6.631, 14.815], [7.772, 2.852, 24.276], [7.817, 8.099, 22.317], [0.234, 2.599, 18.657], [1.431, 6.544, 20.646], [6.403, 2.85, 22.801], [4.555, 8.131, 18.849], [6.702, 9.795, 20.609], [3.912, 6.161, 20.256], [2.565, 1.1, 22.312], [5.287, 1.1, 22.509], [9.068, 1.098, 23.9], [0.037, 1.1, 22.505], [1.15, 6.351, 22.795], [5.31, 10.047, 19.083], [4.962, 2.849, 24.326], [6.403, 9.849, 22.798], [8.09, 1.069, 20.19], [5.289, 8.099, 22.508], [9.065, 4.599, 23.902], [7.771, 9.852, 24.274], [8.246, 7.975, 20.312], [2.563, 4.6, 22.314], [10.212, 6.35, 24.323], [1.435, 8.643, 16.768], [5.372, 2.209, 16.683], [4.824, 0.877, 16.021], [2.235, 4.228, 11.828], [0.656, 4.551, 18.714], [1.875, 8.617, 18.284], [8.524, 6.622, 15.033], [9.425, 5.462, 14.703], [2.594, 5.894, 17.958], [1.515, 2.089, 12.954], [7.022, 6.638, 14.697], [4.921, 5.587, 17.093], [1.045, 1.253, 15.176], [2.215, 2.131, 10.505], [2.414, 2.706, 11.957], [3.501, 7.977, 14.788], [3.477, 1.143, 15.394], [5.858, 10.773, 15.06], [3.857, 3.941, 18.606], [0.701, 7.422, 16.396], [4.668, 10.389, 17.22], [0.727, 5.134, 16.296], [3.37, 8.675, 13.337], [4.91, 8.216, 15.24], [3.59, 4.889, 17.315], [8.557, 6.581, 16.679]]}, "notes_on_the_results": {"known_limit": "Where our DFT code holds a lanthanide's 4f shell in the core, it uses pslibrary's PAW files with an added f projector. That projector was set by agreement with VASP, so a repeat in VASP isn't wholly independent. "}, "run_times": ["melt and quench of 2 cells with the learned potential PET-MAD, 64 runs (170 atoms): 2,153 to 7,219 s each on 4 vCPUs (AMD EPYC, Intel Xeon).", "r²SCAN relaxation in our DFT code, 128 runs (170 atoms): 154 to 1,458 s each on 16 vCPUs (AMD EPYC, Intel Xeon).", "HSE06 single point in our DFT code, 4 runs (170 atoms): 589 to 889 s each on 16 vCPUs (AMD EPYC, Intel Xeon)."]}